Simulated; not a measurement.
{"formula": "CaMg8Zn4", "space_group": "I4/mmm", "property": "Bader charges", "method": {"name": "r²SCAN, with Bader's analysis of the density", "program": "our DFT code", "known_error": "In our tests on over 100 crystals, our DFT code's and VASP's mean charges of an element differed by 0.01 e in the median, and by about 0.3 e at most, in perchlorates, where our DFT code's match a calculation with all the electrons."}, "notes": ["A Bader charge is not an oxidation state: in a salt it's usually smaller, and in an alloy it also counts how the atoms share the space.", "Our own script averages the atoms' charges, and gives any maximum of the density on a bond between two like atoms of a non-metal or metalloid to those atoms.", "Electrons between the atoms, as in an electride, count as an atom's unless the density has a maximum there."], "structure": {"cell": {"a": 9.781, "c": 5.494}, "sites": [["Ca", "2a", 0, 0, 0], ["Mg", "8i", 0.347, 0, 0], ["Mg", "8j", 0.2848, 0.5, 0], ["Zn", "8f", 0.25, 0.25, 0.25]], "relaxed_in": "r²SCAN", "starting_structure": "a calculated one from the Alexandria database"}, "values": {"mean_charges_e": {"Ca": 1.28, "Mg": 1.15, "Zn": -2.48}, "mean_basin_volumes_Å3": {"Ca": 16.3, "Mg": 10.5, "Zn": 39.0}, "electrons_outside_the_atoms_per_formula_unit": 0.6}, "ground_state": {"method": "r²SCAN", "program": "our DFT code", "energy_above_hull_meV_per_atom": 1, "magnetic_order": "none"}, "notes_on_the_results": {"notes": ["The density has maxima away from the nuclei, whose 0.60 electrons per formula unit belong to no atom.", "The basins leave out 2% of the cell, where the density is under 0.001 electrons per bohr³ or belongs to no atom."]}, "run_times": {"this_property": ["Our DFT code, r²SCAN single point with Bader charges (13 atoms, 360 k-points): 48 s on 4 vCPUs (AMD EPYC)."]}}